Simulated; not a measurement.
{"material": "amorphous Y₁O₀.₉₁N₀.₃₉ on 4H-SiC", "family": "amorphous insulators on GaN and silicon carbide", "design": {"channel": "4H-SiC", "host": "Y", "guest": null, "share": 0.5, "nitrogen": 0.3}, "what": "one periodic stack of amorphous Y₁O₀.₉₁N₀.₃₉ and 4H-SiC(0001), with two interfaces", "formula": "Y41C120H24N19O45Si120", "method": "Quenched from the melt with the learned potential PET-MAD, and partly relaxed in r²SCAN with the channel's inner planes held. The barriers use this stack's line-up, HSE06 edges for the channel, and dielectric-dependent PBE0 edges for the vibrating glass. The channel is two mirrored halves, whose backs are capped with hydrogen and face each other across a gap.", "check_against_measurements": {"summary": "Barriers for holes were compared with 18 photoemission values from three groups, mostly of simple oxides on GaN. A change of insulator within one group's values was 0.63 eV off, against 1.03 eV for predicting no change, but among the metal oxides alone it was hardly better than predicting no change. Barriers for electrons failed the same check (1.6 eV off, no better than no change), and oxynitrides, the interface's own dipole and the other properties are unchecked.", "properties": {"barrier for holes": {"bar": "missed, with an error in a change of 0.63 eV, where 0.5 was allowed and predicting no change gives 1.03", "least_change_taken_as_resolved": "0.65 eV"}}, "failed": {"barrier for electrons": "an error in a change of 1.63 eV, against a bar of 0.50 and 1.60 for predicting no change"}}, "known_limit": "Against 12 measured cases on GaN and SiC, ten of this method's conduction edges were within about 0.8 eV, as often high as low. MgO's was about 3 eV too low, and that of an oxide of Al and Ti 1.5 eV too high. So a change in the barrier for electrons between insulators was no better than predicting none.", "caveats": ["By our own rule, a cell is partly crystallised if its cations' strongest Bragg peak is over half a perfect crystal's. Glassy ones have 0.15 to 0.4 of it, and some lie between.", "The hybrid's gaps of these glasses can miss those of real films by about 2 eV either way. Silica's is 9.9 eV against a measured 8.9 (Afanas'ev and Stesmans, 2000), and MgO's barriers on GaN are 2.3 eV for holes and 0.1 for electrons, against a measured 1.2 and 2.8 (Supardan and colleagues, 2019)."], "quench_ps": 13.8, "partly_crystallised": false, "strongest_bragg_peak_of_the_cations": 0.492, "barriers_ev": {"electrons": -0.492, "holes": 0.796}, "r2scan_gap_at_one_k_point_ev": 1.256, "largest_force_left_ev_angstrom": 0.026, "structure_from_learned_potential": {"lattice_angstrom": [[9.228, 5.328, 0.0], [-9.228, 5.328, 0.0], [0.0, 0.0, 47.489]], "sites_fractional": [["Si", 0.0014, 0.5085, 0.5795], ["Si", 0.1633, 0.8361, 0.5772], ["Si", 0.9997, 0.0053, 0.5792], ["Si", 0.1696, 0.3427, 0.5781], ["Si", 0.3375, 0.6729, 0.5776], ["Si", 0.3309, 0.1727, 0.5809], ["Si", 0.5011, 0.5081, 0.5781], ["Si", 0.6673, 0.8485, 0.577], ["Si", 0.4905, 0.9975, 0.5765], ["Si", 0.6736, 0.3335, 0.5776], ["Si", 0.8261, 0.6661, 0.5775], ["Si", 0.836, 0.1703, 0.5689], ["C", 0.1681, 0.6705, 0.5645], ["C", 0.3295, 0.0055, 0.5643], ["C", 0.1669, 0.1729, 0.5651], ["C", 0.3349, 0.5047, 0.5639], ["C", 0.4989, 0.8381, 0.5629], ["C", 0.5039, 0.3378, 0.5662], ["C", 0.6647, 0.6756, 0.5644], ["C", 0.8361, 0.0043, 0.5626], ["C", 0.6643, 0.1642, 0.5636], ["C", 0.834, 0.5023, 0.5643], ["C", 0.9958, 0.835, 0.5645], ["C", 0.0009, 0.3405, 0.5644], ["Si", 0.1667, 0.6675, 0.5247], ["Si", 0.332, 0.001, 0.5245], ["Si", 0.1675, 0.1676, 0.5251], ["Si", 0.334, 0.5006, 0.5243], ["Si", 0.4991, 0.8334, 0.5238], ["Si", 0.5003, 0.3342, 0.5253], ["Si", 0.6659, 0.6681, 0.5245], ["Si", 0.834, 0.9996, 0.523], ["Si", 0.6654, 0.166, 0.5231], ["Si", 0.8337, 0.501, 0.5245], ["Si", 0.9994, 0.8337, 0.5247], ["Si", 0.0013, 0.3355, 0.5236], ["C", 0.1667, 0.5, 0.5109], ["C", 0.3333, 0.8333, 0.5109], ["C", 0.1667, 1.0, 0.5109], ["C", 0.3333, 0.3333, 0.5109], ["C", 0.5, 0.6667, 0.5109], ["C", 0.5, 0.1667, 0.5109], ["C", 0.6667, 0.5, 0.5109], ["C", 0.8333, 0.8333, 0.5109], ["C", 0.6667, 1.0, 0.5109], ["C", 0.8333, 0.3333, 0.5109], ["C", 0.0, 0.6667, 0.5109], ["C", 0.0, 0.1667, 0.5109], ["Si", 0.1667, 0.5, 0.471], ["Si", 0.3333, 0.8333, 0.471], ["Si", 0.1667, 1.0, 0.471], ["Si", 0.3333, 0.3333, 0.471], ["Si", 0.5, 0.6667, 0.471], ["Si", 0.5, 0.1667, 0.471], ["Si", 0.6667, 0.5, 0.471], ["Si", 0.8333, 0.8333, 0.471], ["Si", 0.6667, 1.0, 0.471], ["Si", 0.8333, 0.3333, 0.471], ["Si", 0.0, 0.6667, 0.471], ["Si", 0.0, 0.1667, 0.471], ["C", 0.1667, 0.6667, 0.4577], ["C", 0.3333, 0.0, 0.4577], ["C", 0.1667, 0.1667, 0.4577], ["C", 0.3333, 0.5, 0.4577], ["C", 0.5, 0.8333, 0.4577], ["C", 0.5, 0.3333, 0.4577], ["C", 0.6667, 0.6667, 0.4577], ["C", 0.8333, 0.0, 0.4577], ["C", 0.6667, 0.1667, 0.4577], ["C", 0.8333, 0.5, 0.4577], ["C", 0.0, 0.8333, 0.4577], ["C", 0.0, 0.3333, 0.4577], ["Si", 0.1667, 0.6667, 0.418], ["Si", 0.3333, 0.0, 0.418], ["Si", 0.1667, 0.1667, 0.418], ["Si", 0.3333, 0.5, 0.418], ["Si", 0.5, 0.8333, 0.418], ["Si", 0.5, 0.3333, 0.418], ["Si", 0.6667, 0.6667, 0.418], ["Si", 0.8333, 0.0, 0.418], ["Si", 0.6667, 0.1667, 0.418], ["Si", 0.8333, 0.5, 0.418], ["Si", 0.0, 0.8333, 0.418], ["Si", 0.0, 0.3333, 0.418], ["C", 1.0, 0.5, 0.4049], ["C", 0.1667, 0.8333, 0.4049], ["C", 0.0, 0.0, 0.4049], ["C", 0.1667, 0.3333, 0.4049], ["C", 0.3333, 0.6667, 0.4049], ["C", 0.3333, 0.1667, 0.4049], ["C", 0.5, 0.5, 0.4049], ["C", 0.6667, 0.8333, 0.4049], ["C", 0.5, 1.0, 0.4049], ["C", 0.6667, 0.3333, 0.4049], ["C", 0.8333, 0.6667, 0.4049], ["C", 0.8333, 0.1667, 0.4049], ["Si", 1.0, 0.5, 0.365], ["Si", 0.1667, 0.8333, 0.365], ["Si", 0.0, 0.0, 0.365], ["Si", 0.1667, 0.3333, 0.365], ["Si", 0.3333, 0.6667, 0.365], ["Si", 0.3333, 0.1667, 0.365], ["Si", 0.5, 0.5, 0.365], ["Si", 0.6667, 0.8333, 0.365], ["Si", 0.5, 1.0, 0.365], ["Si", 0.6667, 0.3333, 0.365], ["Si", 0.8333, 0.6667, 0.365], ["Si", 0.8333, 0.1667, 0.365], ["C", 0.1667, 0.6667, 0.3517], ["C", 0.3333, 0.0, 0.3517], ["C", 0.1667, 0.1667, 0.3517], ["C", 0.3333, 0.5, 0.3517], ["C", 0.5, 0.8333, 0.3517], ["C", 0.5, 0.3333, 0.3517], ["C", 0.6667, 0.6667, 0.3517], ["C", 0.8333, 0.0, 0.3517], ["C", 0.6667, 0.1667, 0.3517], ["C", 0.8333, 0.5, 0.3517], ["C", 0.0, 0.8333, 0.3517], ["C", 0.0, 0.3333, 0.3517], ["H", 0.1667, 0.6667, 0.3292], ["H", 0.3333, 0.0, 0.3292], ["H", 0.1667, 0.1667, 0.3292], ["H", 0.3333, 0.5, 0.3292], ["H", 0.5, 0.8333, 0.3292], ["H", 0.5, 0.3333, 0.3292], ["H", 0.6667, 0.6667, 0.3292], ["H", 0.8333, 0.0, 0.3292], ["H", 0.6667, 0.1667, 0.3292], ["H", 0.8333, 0.5, 0.3292], ["H", 0.0, 0.8333, 0.3292], ["H", 0.0, 0.3333, 0.3292], ["Si", 0.9977, 0.499, 0.9979], ["Si", 0.1704, 0.8364, 0.999], ["Si", 0.9987, 0.997, 0.9992], ["Si", 0.1637, 0.3312, 0.9996], ["Si", 0.3345, 0.6702, 0.9982], ["Si", 0.3302, 0.1674, 0.0023], ["Si", 0.4976, 0.5029, 0.9993], ["Si", 0.6668, 0.8354, 0.9982], ["Si", 0.5007, 0.0048, 0.9996], ["Si", 0.6616, 0.3339, 0.9979], ["Si", 0.8348, 0.6681, 0.0006], ["Si", 0.8344, 0.1653, 0.0011], ["C", 0.166, 0.6666, 0.0119], ["C", 0.3342, 0.0017, 0.0138], ["C", 0.1637, 0.1663, 0.0138], ["C", 0.3311, 0.5012, 0.0125], ["C", 0.4999, 0.8363, 0.0125], ["C", 0.4988, 0.3366, 0.0131], ["C", 0.6658, 0.6679, 0.0127], ["C", 0.8323, 0.998, 0.0135], ["C", 0.6668, 0.1697, 0.0128], ["C", 0.8309, 0.4984, 0.0125], ["C", 0.0022, 0.8328, 0.0135], ["C", 0.0, 0.3347, 0.0133], ["Si", 0.1663, 0.6663, 0.0521], ["Si", 0.3333, 0.0001, 0.0532], ["Si", 0.1662, 0.1666, 0.0531], ["Si", 0.3329, 0.5005, 0.0524], ["Si", 0.5001, 0.834, 0.0523], ["Si", 0.5, 0.334, 0.0529], ["Si", 0.6664, 0.6671, 0.0525], ["Si", 0.8329, 0.9991, 0.0528], ["Si", 0.6667, 0.1674, 0.0526], ["Si", 0.8329, 0.4993, 0.0524], ["Si", 0.0005, 0.8332, 0.0528], ["Si", 0.0002, 0.334, 0.0528], ["C", 0.1667, 0.5, 0.0662], ["C", 0.3333, 0.8333, 0.0662], ["C", 0.1667, 1.0, 0.0662], ["C", 0.3333, 0.3333, 0.0662], ["C", 0.5, 0.6667, 0.0662], ["C", 0.5, 0.1667, 0.0662], ["C", 0.6667, 0.5, 0.0662], ["C", 0.8333, 0.8333, 0.0662], ["C", 0.6667, 1.0, 0.0662], ["C", 0.8333, 0.3333, 0.0662], ["C", 0.0, 0.6667, 0.0662], ["C", 0.0, 0.1667, 0.0662], ["Si", 0.1667, 0.5, 0.106], ["Si", 0.3333, 0.8333, 0.106], ["Si", 0.1667, 1.0, 0.106], ["Si", 0.3333, 0.3333, 0.106], ["Si", 0.5, 0.6667, 0.106], ["Si", 0.5, 0.1667, 0.106], ["Si", 0.6667, 0.5, 0.106], ["Si", 0.8333, 0.8333, 0.106], ["Si", 0.6667, 1.0, 0.106], ["Si", 0.8333, 0.3333, 0.106], ["Si", 0.0, 0.6667, 0.106], ["Si", 0.0, 0.1667, 0.106], ["C", 0.1667, 0.6667, 0.1193], ["C", 0.3333, 0.0, 0.1193], ["C", 0.1667, 0.1667, 0.1193], ["C", 0.3333, 0.5, 0.1193], ["C", 0.5, 0.8333, 0.1193], ["C", 0.5, 0.3333, 0.1193], ["C", 0.6667, 0.6667, 0.1193], ["C", 0.8333, 0.0, 0.1193], ["C", 0.6667, 0.1667, 0.1193], ["C", 0.8333, 0.5, 0.1193], ["C", 0.0, 0.8333, 0.1193], ["C", 0.0, 0.3333, 0.1193], ["Si", 0.1667, 0.6667, 0.1591], ["Si", 0.3333, 0.0, 0.1591], ["Si", 0.1667, 0.1667, 0.1591], ["Si", 0.3333, 0.5, 0.1591], ["Si", 0.5, 0.8333, 0.1591], ["Si", 0.5, 0.3333, 0.1591], ["Si", 0.6667, 0.6667, 0.1591], ["Si", 0.8333, 0.0, 0.1591], ["Si", 0.6667, 0.1667, 0.1591], ["Si", 0.8333, 0.5, 0.1591], ["Si", 0.0, 0.8333, 0.1591], ["Si", 0.0, 0.3333, 0.1591], ["C", 1.0, 0.5, 0.1722], ["C", 0.1667, 0.8333, 0.1722], ["C", 0.0, 0.0, 0.1722], ["C", 0.1667, 0.3333, 0.1722], ["C", 0.3333, 0.6667, 0.1722], ["C", 0.3333, 0.1667, 0.1722], ["C", 0.5, 0.5, 0.1722], ["C", 0.6667, 0.8333, 0.1722], ["C", 0.5, 1.0, 0.1722], ["C", 0.6667, 0.3333, 0.1722], ["C", 0.8333, 0.6667, 0.1722], ["C", 0.8333, 0.1667, 0.1722], ["Si", 1.0, 0.5, 0.2121], ["Si", 0.1667, 0.8333, 0.2121], ["Si", 0.0, 0.0, 0.2121], ["Si", 0.1667, 0.3333, 0.2121], ["Si", 0.3333, 0.6667, 0.2121], ["Si", 0.3333, 0.1667, 0.2121], ["Si", 0.5, 0.5, 0.2121], ["Si", 0.6667, 0.8333, 0.2121], ["Si", 0.5, 1.0, 0.2121], ["Si", 0.6667, 0.3333, 0.2121], ["Si", 0.8333, 0.6667, 0.2121], ["Si", 0.8333, 0.1667, 0.2121], ["C", 0.1667, 0.6667, 0.2254], ["C", 0.3333, 0.0, 0.2254], ["C", 0.1667, 0.1667, 0.2254], ["C", 0.3333, 0.5, 0.2254], ["C", 0.5, 0.8333, 0.2254], ["C", 0.5, 0.3333, 0.2254], ["C", 0.6667, 0.6667, 0.2254], ["C", 0.8333, 0.0, 0.2254], ["C", 0.6667, 0.1667, 0.2254], ["C", 0.8333, 0.5, 0.2254], ["C", 0.0, 0.8333, 0.2254], ["C", 0.0, 0.3333, 0.2254], ["H", 0.1667, 0.6667, 0.2479], ["H", 0.3333, 0.0, 0.2479], ["H", 0.1667, 0.1667, 0.2479], ["H", 0.3333, 0.5, 0.2479], ["H", 0.5, 0.8333, 0.2479], ["H", 0.5, 0.3333, 0.2479], ["H", 0.6667, 0.6667, 0.2479], ["H", 0.8333, 0.0, 0.2479], ["H", 0.6667, 0.1667, 0.2479], ["H", 0.8333, 0.5, 0.2479], ["H", 0.0, 0.8333, 0.2479], ["H", 0.0, 0.3333, 0.2479], ["N", 0.3644, 0.9897, 0.7234], ["N", 0.0933, 0.0364, 0.9028], ["Y", 0.2873, 0.6387, 0.7747], ["Y", 0.1397, 0.8817, 0.7035], ["O", 0.0742, 0.2018, 0.84], ["Y", 0.6354, 0.9484, 0.8159], ["O", 0.1597, 0.3222, 0.9652], ["O", 0.4634, 0.5208, 0.8533], ["N", 0.8543, 0.6781, 0.9034], ["N", 0.1071, 0.5653, 0.8448], ["O", 0.1773, 0.4032, 0.7839], ["Y", 0.4032, 0.8037, 0.6992], ["O", 0.756, 0.5164, 0.8433], ["N", 0.9847, 0.0067, 0.6143], ["Y", 0.746, 0.5988, 0.6988], ["O", 0.4068, 0.6815, 0.9052], ["O", 0.6719, 0.8901, 0.6104], ["N", 0.7475, 0.3574, 0.7218], ["O", 0.5337, 0.4322, 0.6788], ["N", 0.7254, 0.3486, 0.8982], ["Y", 0.3464, 0.4611, 0.6974], ["Y", 0.9871, 0.138, 0.9356], ["O", 0.5552, 0.1005, 0.7854], ["Y", 0.0089, 0.3514, 0.8199], ["Y", 0.6757, 0.5308, 0.937], ["O", 0.4643, 0.1975, 0.8522], ["N", 0.8596, 0.3854, 0.7867], ["O", 0.1282, 0.3432, 0.9074], ["Y", 0.9099, 0.8683, 0.8756], ["N", 0.3592, 0.6165, 0.7323], ["Y", 0.3563, 0.654, 0.8609], ["N", 0.0024, 0.9939, 0.9643], ["O", 0.5065, 0.5184, 0.6128], ["O", 0.4965, 0.0155, 0.965], ["O", 0.8043, 0.6491, 0.6114], ["Y", 0.1324, 0.1894, 0.6397], ["Y", 0.7627, 0.1835, 0.7583], ["Y", 0.3168, 0.9834, 0.6421], ["O", 0.944, 0.7294, 0.728], ["Y", 0.9088, 0.5365, 0.8774], ["Y", 0.816, 0.3105, 0.9397], ["O", 0.7558, 0.1853, 0.8371], ["Y", 0.654, 0.6419, 0.8208], ["Y", 0.8185, 0.9831, 0.6858], ["O", 0.687, 0.3084, 0.6115], ["N", 0.7862, 0.7712, 0.6697], ["Y", 0.1901, 0.5753, 0.6429], ["Y", 0.0201, 0.8372, 0.939], ["Y", 0.3124, 0.4909, 0.9359], ["Y", 0.3049, 0.975, 0.8648], ["Y", 0.199, 0.2423, 0.879], ["Y", 0.4271, 0.1575, 0.9399], ["Y", 0.5039, 0.2293, 0.7071], ["Y", 0.8721, 0.8646, 0.756], ["Y", 0.9903, 0.0032, 0.8152], ["O", 0.8382, 0.6696, 0.9661], ["Y", 0.5791, 0.7165, 0.6408], ["N", 0.3547, 0.307, 0.7327], ["Y", 0.6524, 0.2965, 0.8138], ["O", 0.6722, 0.6403, 0.7383], ["O", 0.8727, 0.1738, 0.6613], ["O", 0.7497, 0.0725, 0.9135], ["O", 0.1882, 0.8505, 0.965], ["O", 0.1434, 0.3838, 0.6748], ["O", 0.6586, 0.8351, 0.9641], ["O", 0.1343, 0.0133, 0.6678], ["N", 0.3294, 0.1815, 0.6174], ["O", 0.528, 0.1634, 0.6619], ["O", 0.8397, 0.1637, 0.967], ["Y", 0.0372, 0.7022, 0.8154], ["O", 0.4296, 0.3541, 0.9126], ["O", 0.1576, 0.8357, 0.6116], ["O", 0.8626, 0.7286, 0.7909], ["N", 0.0828, 0.8851, 0.8433], ["O", 0.4936, 0.504, 0.9646], ["O", 0.3571, 0.6821, 0.6116], ["O", 0.3455, 0.6747, 0.9638], ["O", 0.6057, 0.449, 0.7879], ["O", 0.3991, 0.6386, 0.6687], ["Y", 0.5401, 0.3535, 0.6352], ["O", 0.4536, 0.8931, 0.8508], ["Y", 0.964, 0.8184, 0.6368], ["Y", 0.3166, 0.0136, 0.7678], ["N", 0.9132, 0.1481, 0.7242], ["O", 0.9854, 0.4863, 0.9637], ["O", 0.4354, 0.0208, 0.9056], ["N", 0.0991, 0.0248, 0.7702], ["Y", 0.1307, 0.2279, 0.7518], ["Y", 0.8072, 0.5248, 0.7593], ["Y", 0.6735, 0.1028, 0.6372], ["O", 0.8144, 0.025, 0.7829], ["O", 0.1688, 0.3644, 0.6119], ["O", 0.4805, 0.9959, 0.6108], ["N", 0.7654, 0.8662, 0.8385], ["Y", 0.4735, 0.5043, 0.7599], ["O", 0.6065, 0.9259, 0.671], ["Y", 0.5622, 0.4027, 0.8742], ["O", 0.2104, 0.7896, 0.7841], ["Y", 0.5244, 0.8711, 0.9355], ["Y", 0.6523, 0.1252, 0.8797], ["Y", 0.9364, 0.3236, 0.6962], ["N", 0.6436, 0.3299, 0.9614], ["N", 0.2077, 0.7706, 0.6728], ["O", 0.4988, 0.7006, 0.7969], ["O", 0.011, 0.514, 0.6133]]}, "structure_after_r2scan": {"lattice_angstrom": [[9.228, 5.328, 0.0], [-9.228, 5.328, 0.0], [0.0, 0.0, 47.489]], "sites_fractional": [["Si", 0.0031, 0.5062, 0.5795], ["Si", 0.1645, 0.8323, 0.5769], ["Si", 0.9996, 0.0009, 0.5795], ["Si", 0.1694, 0.3381, 0.5781], ["Si", 0.3386, 0.6698, 0.5774], ["Si", 0.3318, 0.1682, 0.5809], ["Si", 0.5008, 0.5029, 0.5782], ["Si", 0.667, 0.8446, 0.577], ["Si", 0.4926, 0.9952, 0.5761], ["Si", 0.6755, 0.331, 0.5775], ["Si", 0.8259, 0.6634, 0.5775], ["Si", 0.8366, 0.1682, 0.5685], ["C", 0.1693, 0.6678, 0.5643], ["C", 0.3304, 0.0023, 0.5642], ["C", 0.167, 0.1691, 0.5654], ["C", 0.3348, 0.501, 0.564], ["C", 0.4997, 0.8354, 0.5628], ["C", 0.5044, 0.3342, 0.5662], ["C", 0.6643, 0.6721, 0.5645], ["C", 0.8366, 0.0019, 0.5629], ["C", 0.6653, 0.1624, 0.5632], ["C", 0.8352, 0.5007, 0.5645], ["C", 0.9965, 0.8319, 0.5646], ["C", 0.0019, 0.3381, 0.5644], ["Si", 0.1669, 0.6669, 0.5246], ["Si", 0.332, 0.0003, 0.5245], ["Si", 0.1675, 0.1668, 0.5252], ["Si", 0.334, 0.4999, 0.5245], ["Si", 0.4991, 0.8328, 0.5238], ["Si", 0.5005, 0.3336, 0.5253], ["Si", 0.6656, 0.6675, 0.5246], ["Si", 0.8342, 0.9994, 0.5231], ["Si", 0.6656, 0.1655, 0.523], ["Si", 0.8341, 0.5008, 0.5246], ["Si", 0.9995, 0.8332, 0.5248], ["Si", 0.0012, 0.335, 0.5236], ["C", 0.1667, 0.5, 0.5109], ["C", 0.3333, 0.8333, 0.5109], ["C", 0.1667, 1.0, 0.5109], ["C", 0.3333, 0.3333, 0.5109], ["C", 0.5, 0.6667, 0.5109], ["C", 0.5, 0.1667, 0.5109], ["C", 0.6667, 0.5, 0.5109], ["C", 0.8333, 0.8333, 0.5109], ["C", 0.6667, 1.0, 0.5109], ["C", 0.8333, 0.3333, 0.5109], ["C", 0.0, 0.6667, 0.5109], ["C", 0.0, 0.1667, 0.5109], ["Si", 0.1667, 0.5, 0.471], ["Si", 0.3333, 0.8333, 0.471], ["Si", 0.1667, 1.0, 0.471], ["Si", 0.3333, 0.3333, 0.471], ["Si", 0.5, 0.6667, 0.471], ["Si", 0.5, 0.1667, 0.471], ["Si", 0.6667, 0.5, 0.471], ["Si", 0.8333, 0.8333, 0.471], ["Si", 0.6667, 1.0, 0.471], ["Si", 0.8333, 0.3333, 0.471], ["Si", 0.0, 0.6667, 0.471], ["Si", 0.0, 0.1667, 0.471], ["C", 0.1667, 0.6667, 0.4577], ["C", 0.3333, 0.0, 0.4577], ["C", 0.1667, 0.1667, 0.4577], ["C", 0.3333, 0.5, 0.4577], ["C", 0.5, 0.8333, 0.4577], ["C", 0.5, 0.3333, 0.4577], ["C", 0.6667, 0.6667, 0.4577], ["C", 0.8333, 0.0, 0.4577], ["C", 0.6667, 0.1667, 0.4577], ["C", 0.8333, 0.5, 0.4577], ["C", 0.0, 0.8333, 0.4577], ["C", 0.0, 0.3333, 0.4577], ["Si", 0.1667, 0.6667, 0.418], ["Si", 0.3333, 0.0, 0.418], ["Si", 0.1667, 0.1667, 0.418], ["Si", 0.3333, 0.5, 0.418], ["Si", 0.5, 0.8333, 0.418], ["Si", 0.5, 0.3333, 0.418], ["Si", 0.6667, 0.6667, 0.418], ["Si", 0.8333, 0.0, 0.418], ["Si", 0.6667, 0.1667, 0.418], ["Si", 0.8333, 0.5, 0.418], ["Si", 0.0, 0.8333, 0.418], ["Si", 0.0, 0.3333, 0.418], ["C", 1.0, 0.5, 0.4049], ["C", 0.1667, 0.8333, 0.4049], ["C", 0.0, 0.0, 0.4049], ["C", 0.1667, 0.3333, 0.4049], ["C", 0.3333, 0.6667, 0.4049], ["C", 0.3333, 0.1667, 0.4049], ["C", 0.5, 0.5, 0.4049], ["C", 0.6667, 0.8333, 0.4049], ["C", 0.5, 1.0, 0.4049], ["C", 0.6667, 0.3333, 0.4049], ["C", 0.8333, 0.6667, 0.4049], ["C", 0.8333, 0.1667, 0.4049], ["Si", 1.0, 0.5, 0.365], ["Si", 0.1667, 0.8333, 0.365], ["Si", 0.0, 0.0, 0.365], ["Si", 0.1667, 0.3333, 0.365], ["Si", 0.3333, 0.6667, 0.365], ["Si", 0.3333, 0.1667, 0.365], ["Si", 0.5, 0.5, 0.365], ["Si", 0.6667, 0.8333, 0.365], ["Si", 0.5, 1.0, 0.365], ["Si", 0.6667, 0.3333, 0.365], ["Si", 0.8333, 0.6667, 0.365], ["Si", 0.8333, 0.1667, 0.365], ["C", 0.1667, 0.6667, 0.3517], ["C", 0.3333, 0.0, 0.3517], ["C", 0.1667, 0.1667, 0.3517], ["C", 0.3333, 0.5, 0.3517], ["C", 0.5, 0.8333, 0.3517], ["C", 0.5, 0.3333, 0.3517], ["C", 0.6667, 0.6667, 0.3517], ["C", 0.8333, 0.0, 0.3517], ["C", 0.6667, 0.1667, 0.3517], ["C", 0.8333, 0.5, 0.3517], ["C", 0.0, 0.8333, 0.3517], ["C", 0.0, 0.3333, 0.3517], ["H", 0.1667, 0.6667, 0.3292], ["H", 0.3333, 0.0, 0.3292], ["H", 0.1667, 0.1667, 0.3292], ["H", 0.3333, 0.5, 0.3292], ["H", 0.5, 0.8333, 0.3292], ["H", 0.5, 0.3333, 0.3292], ["H", 0.6667, 0.6667, 0.3292], ["H", 0.8333, 0.0, 0.3292], ["H", 0.6667, 0.1667, 0.3292], ["H", 0.8333, 0.5, 0.3292], ["H", 0.0, 0.8333, 0.3292], ["H", 0.0, 0.3333, 0.3292], ["Si", 0.997, 0.4967, 0.9979], ["Si", 0.1714, 0.8356, 0.9987], ["Si", 0.9978, 0.9926, 0.9991], ["Si", 0.1632, 0.33, 0.9999], ["Si", 0.3339, 0.6675, 0.9981], ["Si", 0.3303, 0.1663, 0.0085], ["Si", 0.4967, 0.5013, 0.9992], ["Si", 0.6673, 0.8316, 0.9987], ["Si", 0.5046, 0.0007, 0.9994], ["Si", 0.6615, 0.3289, 0.9976], ["Si", 0.8322, 0.6635, 0.0005], ["Si", 0.8358, 0.1624, 0.0009], ["C", 0.1662, 0.6658, 0.0114], ["C", 0.3365, 0.001, 0.0132], ["C", 0.1628, 0.1639, 0.0139], ["C", 0.3309, 0.4992, 0.0124], ["C", 0.4997, 0.8328, 0.0125], ["C", 0.4988, 0.3345, 0.0128], ["C", 0.6651, 0.6644, 0.0128], ["C", 0.833, 0.9957, 0.0135], ["C", 0.6679, 0.1666, 0.0126], ["C", 0.8298, 0.4951, 0.0124], ["C", 0.0017, 0.8293, 0.0131], ["C", 1.0, 0.3329, 0.0133], ["Si", 0.1657, 0.6659, 0.0519], ["Si", 0.3338, 0.9993, 0.0538], ["Si", 0.165, 0.1662, 0.0539], ["Si", 0.3328, 0.5006, 0.0524], ["Si", 0.5004, 0.8333, 0.0523], ["Si", 0.5008, 0.3346, 0.0536], ["Si", 0.6661, 0.6667, 0.0526], ["Si", 0.8328, 0.9984, 0.0528], ["Si", 0.6675, 0.1669, 0.0525], ["Si", 0.8329, 0.4984, 0.0523], ["Si", 0.9998, 0.8318, 0.0527], ["Si", 0.0002, 0.334, 0.0527], ["C", 0.1667, 0.5, 0.0662], ["C", 0.3333, 0.8333, 0.0662], ["C", 0.1667, 1.0, 0.0662], ["C", 0.3333, 0.3333, 0.0662], ["C", 0.5, 0.6667, 0.0662], ["C", 0.5, 0.1667, 0.0662], ["C", 0.6667, 0.5, 0.0662], ["C", 0.8333, 0.8333, 0.0662], ["C", 0.6667, 1.0, 0.0662], ["C", 0.8333, 0.3333, 0.0662], ["C", 0.0, 0.6667, 0.0662], ["C", 0.0, 0.1667, 0.0662], ["Si", 0.1667, 0.5, 0.106], ["Si", 0.3333, 0.8333, 0.106], ["Si", 0.1667, 1.0, 0.106], ["Si", 0.3333, 0.3333, 0.106], ["Si", 0.5, 0.6667, 0.106], ["Si", 0.5, 0.1667, 0.106], ["Si", 0.6667, 0.5, 0.106], ["Si", 0.8333, 0.8333, 0.106], ["Si", 0.6667, 1.0, 0.106], ["Si", 0.8333, 0.3333, 0.106], ["Si", 0.0, 0.6667, 0.106], ["Si", 0.0, 0.1667, 0.106], ["C", 0.1667, 0.6667, 0.1193], ["C", 0.3333, 0.0, 0.1193], ["C", 0.1667, 0.1667, 0.1193], ["C", 0.3333, 0.5, 0.1193], ["C", 0.5, 0.8333, 0.1193], ["C", 0.5, 0.3333, 0.1193], ["C", 0.6667, 0.6667, 0.1193], ["C", 0.8333, 0.0, 0.1193], ["C", 0.6667, 0.1667, 0.1193], ["C", 0.8333, 0.5, 0.1193], ["C", 0.0, 0.8333, 0.1193], ["C", 0.0, 0.3333, 0.1193], ["Si", 0.1667, 0.6667, 0.1591], ["Si", 0.3333, 0.0, 0.1591], ["Si", 0.1667, 0.1667, 0.1591], ["Si", 0.3333, 0.5, 0.1591], ["Si", 0.5, 0.8333, 0.1591], ["Si", 0.5, 0.3333, 0.1591], ["Si", 0.6667, 0.6667, 0.1591], ["Si", 0.8333, 0.0, 0.1591], ["Si", 0.6667, 0.1667, 0.1591], ["Si", 0.8333, 0.5, 0.1591], ["Si", 0.0, 0.8333, 0.1591], ["Si", 0.0, 0.3333, 0.1591], ["C", 1.0, 0.5, 0.1722], ["C", 0.1667, 0.8333, 0.1722], ["C", 0.0, 0.0, 0.1722], ["C", 0.1667, 0.3333, 0.1722], ["C", 0.3333, 0.6667, 0.1722], ["C", 0.3333, 0.1667, 0.1722], ["C", 0.5, 0.5, 0.1722], ["C", 0.6667, 0.8333, 0.1722], ["C", 0.5, 1.0, 0.1722], ["C", 0.6667, 0.3333, 0.1722], ["C", 0.8333, 0.6667, 0.1722], ["C", 0.8333, 0.1667, 0.1722], ["Si", 1.0, 0.5, 0.2121], ["Si", 0.1667, 0.8333, 0.2121], ["Si", 0.0, 0.0, 0.2121], ["Si", 0.1667, 0.3333, 0.2121], ["Si", 0.3333, 0.6667, 0.2121], ["Si", 0.3333, 0.1667, 0.2121], ["Si", 0.5, 0.5, 0.2121], ["Si", 0.6667, 0.8333, 0.2121], ["Si", 0.5, 1.0, 0.2121], ["Si", 0.6667, 0.3333, 0.2121], ["Si", 0.8333, 0.6667, 0.2121], ["Si", 0.8333, 0.1667, 0.2121], ["C", 0.1667, 0.6667, 0.2254], ["C", 0.3333, 0.0, 0.2254], ["C", 0.1667, 0.1667, 0.2254], ["C", 0.3333, 0.5, 0.2254], ["C", 0.5, 0.8333, 0.2254], ["C", 0.5, 0.3333, 0.2254], ["C", 0.6667, 0.6667, 0.2254], ["C", 0.8333, 0.0, 0.2254], ["C", 0.6667, 0.1667, 0.2254], ["C", 0.8333, 0.5, 0.2254], ["C", 0.0, 0.8333, 0.2254], ["C", 0.0, 0.3333, 0.2254], ["H", 0.1667, 0.6667, 0.2479], ["H", 0.3333, 0.0, 0.2479], ["H", 0.1667, 0.1667, 0.2479], ["H", 0.3333, 0.5, 0.2479], ["H", 0.5, 0.8333, 0.2479], ["H", 0.5, 0.3333, 0.2479], ["H", 0.6667, 0.6667, 0.2479], ["H", 0.8333, 0.0, 0.2479], ["H", 0.6667, 0.1667, 0.2479], ["H", 0.8333, 0.5, 0.2479], ["H", 0.0, 0.8333, 0.2479], ["H", 0.0, 0.3333, 0.2479], ["N", 0.3783, 0.9674, 0.7225], ["N", 0.1006, 0.0165, 0.9045], ["Y", 0.3068, 0.6098, 0.7751], ["Y", 0.1525, 0.8651, 0.703], ["O", 0.0992, 0.1722, 0.8402], ["Y", 0.6624, 0.9217, 0.8154], ["O", 0.1585, 0.3152, 0.9657], ["O", 0.4895, 0.4962, 0.8538], ["N", 0.8594, 0.6527, 0.9032], ["N", 0.1311, 0.5363, 0.8436], ["O", 0.2024, 0.3719, 0.7831], ["Y", 0.4122, 0.7844, 0.6984], ["O", 0.778, 0.4871, 0.8428], ["N", 0.9867, 0.9969, 0.615], ["Y", 0.7613, 0.5803, 0.6986], ["O", 0.4196, 0.6632, 0.9051], ["O", 0.6737, 0.8828, 0.6107], ["N", 0.7627, 0.3315, 0.7217], ["O", 0.5485, 0.4162, 0.6794], ["N", 0.751, 0.3234, 0.8958], ["Y", 0.3626, 0.4463, 0.6974], ["Y", 0.9875, 0.1262, 0.9352], ["O", 0.5787, 0.0716, 0.785], ["Y", 0.031, 0.3197, 0.8196], ["Y", 0.6675, 0.5159, 0.937], ["O", 0.4964, 0.1672, 0.851], ["N", 0.8844, 0.3596, 0.7862], ["O", 0.1399, 0.3267, 0.9072], ["Y", 0.9308, 0.8465, 0.875], ["N", 0.3786, 0.601, 0.7322], ["Y", 0.3805, 0.6274, 0.8602], ["N", 0.0089, 0.9888, 0.9643], ["O", 0.5055, 0.5062, 0.6129], ["O", 0.5015, 0.0056, 0.9647], ["O", 0.8024, 0.6484, 0.6115], ["Y", 0.1377, 0.179, 0.6401], ["Y", 0.784, 0.1575, 0.758], ["Y", 0.3215, 0.9723, 0.6414], ["O", 0.9607, 0.7052, 0.7275], ["Y", 0.9301, 0.5175, 0.8772], ["Y", 0.813, 0.3029, 0.9406], ["O", 0.7814, 0.1557, 0.8364], ["Y", 0.6765, 0.6114, 0.8208], ["Y", 0.8289, 0.9687, 0.6854], ["O", 0.6908, 0.3041, 0.6113], ["N", 0.7962, 0.7556, 0.6709], ["Y", 0.1978, 0.557, 0.6419], ["Y", 0.0159, 0.8225, 0.9397], ["Y", 0.3079, 0.4844, 0.9368], ["Y", 0.3311, 0.9462, 0.8629], ["Y", 0.2161, 0.2213, 0.8809], ["Y", 0.4103, 0.1169, 0.9381], ["Y", 0.5175, 0.2092, 0.7069], ["Y", 0.8904, 0.832, 0.7562], ["Y", 0.0164, 0.9755, 0.8147], ["O", 0.8299, 0.6596, 0.966], ["Y", 0.5927, 0.705, 0.6403], ["N", 0.3705, 0.2868, 0.732], ["Y", 0.676, 0.2681, 0.8135], ["O", 0.6893, 0.6107, 0.7394], ["O", 0.8802, 0.162, 0.6614], ["O", 0.755, 0.0396, 0.9137], ["O", 0.2002, 0.8627, 0.9646], ["O", 0.1573, 0.3666, 0.6751], ["O", 0.6614, 0.8267, 0.9647], ["O", 0.1437, 0.9995, 0.6677], ["N", 0.3314, 0.1717, 0.6174], ["O", 0.5315, 0.1478, 0.6617], ["O", 0.8429, 0.158, 0.9667], ["Y", 0.0592, 0.6716, 0.8151], ["O", 0.4368, 0.3139, 0.911], ["O", 0.1601, 0.8298, 0.6113], ["O", 0.8848, 0.6975, 0.7908], ["N", 0.1045, 0.8536, 0.8441], ["O", 0.49, 0.4965, 0.9643], ["O", 0.3602, 0.6772, 0.6114], ["O", 0.3436, 0.6694, 0.9636], ["O", 0.6235, 0.4169, 0.7879], ["O", 0.41, 0.6204, 0.6679], ["Y", 0.542, 0.3411, 0.6351], ["O", 0.4794, 0.8665, 0.8507], ["Y", 0.9705, 0.8079, 0.6368], ["Y", 0.3375, 0.9831, 0.7674], ["N", 0.9299, 0.1265, 0.7235], ["O", 0.9841, 0.4837, 0.9636], ["O", 0.4479, 0.0007, 0.9053], ["N", 0.1221, 0.9951, 0.7697], ["Y", 0.1474, 0.1969, 0.751], ["Y", 0.8242, 0.4961, 0.7589], ["Y", 0.6764, 0.0868, 0.6379], ["O", 0.8435, 0.0035, 0.783], ["O", 0.1674, 0.353, 0.6122], ["O", 0.4874, 0.9942, 0.6104], ["N", 0.7907, 0.8382, 0.8374], ["Y", 0.4886, 0.4733, 0.7609], ["O", 0.6149, 0.9116, 0.671], ["Y", 0.583, 0.3713, 0.8739], ["O", 0.2354, 0.7631, 0.7847], ["Y", 0.5343, 0.8602, 0.9348], ["Y", 0.6741, 0.0999, 0.8784], ["Y", 0.9523, 0.3079, 0.6967], ["N", 0.6359, 0.3183, 0.9613], ["N", 0.2164, 0.7534, 0.6724], ["O", 0.519, 0.6689, 0.7971], ["O", 0.0159, 0.5107, 0.6134]]}, "definitions": "The barrier for holes is the channel's valence edge less the insulator's, and that for electrons is the insulator's conduction edge less the channel's. By our own rule, the glass's valence edge passes over one filled level for every 20 anions, which in oxides usually puts it 0.2 to 0.7 eV under the highest, and with nitrogen can put it further. Its conduction edge passes over up to as many empty levels that are spread over fewer than ten atoms.", "run_times": ["r²SCAN and HSE06 on the channel's crystal (8 atoms): 8 s on 16 vCPUs (Intel Xeon).", "melt, quench and vibrations of the glass with PET-MAD, 6 runs (99 atoms): 997 to 1,136 s each on 4 vCPUs (Intel Xeon).", "r²SCAN relaxation of the glass in the DFT code, 6 runs (99 atoms): 90 to 743 s each on 16 vCPUs (AMD EPYC).", "levels of the glass in the DFT code, once with HSE06 and twice with dielectric-dependent PBE0, 6 runs (99 atoms): 201 to 365 s each on 16 vCPUs (AMD EPYC).", "melt and quench of the insulator on the channel with PET-MAD, 10 runs (273 atoms): 722 to 1,572 s each on 16 vCPUs (AMD EPYC, Intel Xeon).", "r²SCAN relaxation of the stack in the DFT code, 10 runs (369 atoms): 223 to 718 s each on 16 vCPUs (AMD EPYC, Intel Xeon)."]}